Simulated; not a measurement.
{"formula": "ScGa2Al", "space_group": "P4/mmm", "property": "plasma frequency and Fermi velocity", "method": {"name": "r²SCAN", "program": "The DFT code and BoltzTraP2 26.3.1", "known_error": "In our tests on 28 metals, its plasma frequencies missed the measured ones by 13% in the median and were mostly too high, most of all in the magnets Fe and FeSn, at 1.7 and 2.6 times the measured."}, "notes": ["BoltzTraP2 interpolated the bands from 693 irreducible k-points. The sums over the Fermi surface are at 300 K, without spin–orbit coupling. The plasma frequency is Drude's, unscreened. All electrons are taken to have one mean free path λ, which isn't calculated. Correlations that make electrons heavier are left out."], "structure": {"cell": {"a": 4.085, "c": 4.023}, "sites": [["Sc", "1a", 0, 0, 0], ["Ga", "2e", 0, 0.5, 0.5], ["Al", "1c", 0.5, 0.5, 0]], "relaxed_in": "r²SCAN", "starting_structure": "a calculated one from the Alexandria database"}, "values": {"plasma_frequency_eV": 6.46, "rms_fermi_velocity_1e5_m_per_s": 8.63, "resistivity_times_mean_free_path_1e-16_ohm_m2": 11.4, "lowest_plasma_frequency_eV": 6.43, "highest_plasma_frequency_eV": 6.48, "resistivity_times_mean_free_path_along_best_axis_1e-16_ohm_m2": 11.2, "resistivity_times_mean_free_path_along_worst_axis_1e-16_ohm_m2": 11.8}, "ground_state": {"method": "r²SCAN", "program": "dft", "energy_above_hull_meV_per_atom": 2, "magnetic_order": "none"}, "notes_on_the_results": {"notes": ["The plasma frequency is 6.48 eV in the ab plane and 6.43 along c, with a root mean square of 6.46. On their own k-mesh, these sums have 0.36 states per eV and atom at the Fermi level.", "The resistivity times λ is 11.2 × 10⁻¹⁶ Ω m² in the ab plane and 11.8 along c, with a harmonic mean of 11.4."]}, "run_times": {"this_property": ["r²SCAN single point with band energies, 5 runs (4 atoms, 640 k-points): from 5 s (bands at 115 k-points) to 13 s (bands at 320 k-points) on 4 vCPUs, summing to 43 s.", "BoltzTraP2, band interpolation and Boltzmann transport, 3 runs (4 atoms, 2 bands): from 8 s (115 irreducible k-points) to 11 s (693 irreducible k-points) on 4 vCPUs (AMD EPYC), summing to 27 s.", "Together these used 4.7 vCPU-minutes."]}}